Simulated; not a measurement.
{"formula": "YGeSe", "space_group": "I4/mmm", "property": "plasma frequency and Fermi velocity", "method": {"name": "r²SCAN", "program": "The DFT code and BoltzTraP2 26.3.1", "known_error": "In our tests on 28 metals, its plasma frequencies missed the measured ones by 13% in the median and were mostly too high, most of all in the magnets Fe and FeSn, at 1.7 and 2.6 times the measured."}, "notes": ["BoltzTraP2 interpolated the bands from 975 irreducible k-points. The sums over the Fermi surface are at 300 K, without spin–orbit coupling. The plasma frequency is Drude's, unscreened. All electrons are taken to have one mean free path λ, which isn't calculated. Correlations that make electrons heavier are left out."], "structure": {"cell": {"a": 3.859, "c": 18.243}, "sites": [["Y", "4e", 0, 0, 0.1422], ["Ge", "4c", 0, 0.5, 0], ["Se", "4e", 0, 0, 0.311]], "relaxed_in": "r²SCAN", "starting_structure": "a calculated one from the Alexandria database"}, "values": {"plasma_frequency_eV": 5.17, "rms_fermi_velocity_1e5_m_per_s": 8.38, "resistivity_times_mean_free_path_1e-16_ohm_m2": 18.6, "lowest_plasma_frequency_eV": 0.9, "highest_plasma_frequency_eV": 6.3, "resistivity_times_mean_free_path_along_best_axis_1e-16_ohm_m2": 12.7, "resistivity_times_mean_free_path_along_worst_axis_1e-16_ohm_m2": 259}, "ground_state": {"method": "r²SCAN", "program": "dft", "energy_above_hull_meV_per_atom": 120, "magnetic_order": "none"}, "notes_on_the_results": {"notes": ["The plasma frequency is 6.30 eV in the ab plane and 0.90 along c, with a root mean square of 5.17. On their own k-mesh, these sums have 0.33 states per eV and atom at the Fermi level.", "The resistivity times λ is 12.7 × 10⁻¹⁶ Ω m² in the ab plane and 259 along c, with a harmonic mean of 18.6."]}, "run_times": {"this_property": ["r²SCAN single point with band energies, 2 runs (6 atoms, 400 k-points): 16 s (bands at 65 k-points) and 26 s (bands at 157 k-points) on 4 vCPUs (Intel Xeon).", "r²SCAN single point with band energies, 5 runs (6 atoms, 400 k-points): from 6 s (bands at 387 k-points) to 12 s (bands at 320 k-points) on 16 vCPUs, summing to 41 s.", "BoltzTraP2, band interpolation and Boltzmann transport, 4 runs (6 atoms, 3 bands): from 5 s (157 irreducible k-points) to 9 s (975 irreducible k-points) on 4 vCPUs (AMD EPYC), summing to 26 s.", "Together these used 15 vCPU-minutes."]}}